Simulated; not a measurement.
{"formula": "Rb2PaPu2S6", "space_group": "C2/m", "property": "orbital make-up of the electronic states", "method": {"name": "r²SCAN+rVV10, with Löwdin's projections of the states", "program": "our DFT code", "known_error": "In our tests on 61 crystals, our DFT code and VASP agreed within 0.05 eV on a centre and 1 point on a share nine times in ten, but another choice of orbitals often changes a share by 10 to 60% of itself, and typically moves a centre by 0.1 eV, or by 0.3 for an early metal's d and 0.7 for a metal's p."}, "notes": ["Our DFT code projects the states on free atoms' orbitals, made orthogonal by Löwdin's method, and our own script averages over energy, so counts and shares are approximate.", "A shell's centre is the mean energy of the middle 80% of its filled states, over all its element's atoms, and its marks are the means around their 10% and 90% points. Its count includes its share of the bonds, so a formally empty shell has one too.", "Energies are from the valence-band top, and states are counted down to −12 eV, or −17 for Rb 4p, Pa 6d, Pu 6d and S 3p. A shell may have gaps between its marks, so its centre is a mean and needn't be a level. Weight in a distant band can pull a mark far out, and the centre too.", "In reality the 5f states of Pa and Pu are much changed by spin–orbit coupling and by correlation, which are left out, so their figures are only a rough guide.", "The shares of the highest filled and the lowest empty state are means over any states that are degenerate with them. Those within 0.3 eV can differ, since a flatter band nearby can outweigh that state.", "The rest of the states lies in shells that aren't named, such as most elements' outer s, or in no orbital, as between the atoms. Most metals' empty p shells aren't projected on, so their neighbours' counts and shares take in part of that weight.", "The d shells of Pa and Pu are wide enough to take in part of the neighbours' states, so their weight in the filled states can be too high.", "These states are calculated without spin–orbit coupling, which would split Rb 4p.", "The remaining notes are on the crystal's structure and ground state.", "Few compounds of Pa have been made, so a missing competing phase is likelier than usual.", "A partly filled 5f shell has several states in r²SCAN, and a calculation can end in one that is up to 0.1 eV per atom above the lowest, with another gap and another ranking of the magnetic orders.", "The ground state's moments on protactinium and plutonium are the spins alone, without the orbital moments that spin–orbit coupling brings. The real moments on protactinium and plutonium, and their order, may be quite different, or they may vanish.", "r²SCAN puts the filled 5f levels of protactinium and plutonium too high and the empty ones too low, so the real gap may be much wider than r²SCAN's.", "r²SCAN+rVV10 can choose the wrong magnetic order, or give one to a crystal that really has none."], "structure": {"cell": {"a": 7.15, "b": 12.27, "c": 8.065, "beta": 107.34}, "sites": [["Rb", "4g", 0, 0.169, 0], ["Pa", "2c", 0, 0, 0.5], ["Pu", "4h", 0, 0.3343, 0.5], ["S", "4i", 0.259, 0, 0.31], ["S", "8j", 0.2263, 0.1641, 0.6899]], "relaxed_in": "r²SCAN+rVV10", "starting_structure": "a calculated one from the Alexandria database"}, "values": {"filled_shells": {"Rb 4p": {"electrons_per_atom": 6.0, "centre_eV": -12.05, "lower_mark_eV": -12.5, "upper_mark_eV": -11.9}, "Pa 6d": {"electrons_per_atom": 2.4, "centre_eV": null, "lower_mark_eV": null, "upper_mark_eV": -3.2}, "Pa 5f": {"electrons_per_atom": 1.8, "centre_eV": -1.34, "lower_mark_eV": -3.5, "upper_mark_eV": 0.0}, "Pu 6d": {"electrons_per_atom": 1.9, "centre_eV": null, "lower_mark_eV": null, "upper_mark_eV": -3.1}, "Pu 5f": {"electrons_per_atom": 5.3, "centre_eV": -1.31, "lower_mark_eV": -2.8, "upper_mark_eV": -0.7}, "S 3p": {"electrons_per_atom": 4.6, "centre_eV": -3.49, "lower_mark_eV": -4.6, "upper_mark_eV": -2.7}}, "shares_within_0.3_eV_of_the_valence_band_top_percent": {"Pa 5f": 89, "Pu 5f": 7, "Pu 6d": 2, "S 3p": 1, "the rest": 1}, "shares_within_0.3_eV_of_the_conduction_band_bottom_percent": {"Pu 5f": 84, "Pa 5f": 6, "S 3p": 5, "Pa 6d": 2, "Pu 6d": 1, "the rest": 2}, "shares_of_the_highest_filled_state_percent": {"Pa 5f": 95, "Pu 5f": 3, "Pu 6d": 1, "S 3p": 1}, "shares_of_the_lowest_empty_state_percent": {"Pu 5f": 92, "Pa 6d": 4, "S 3p": 2, "Pu 6d": 2, "the rest": 1}}, "ground_state": {"method": "r²SCAN+rVV10", "program": "our DFT code", "energy_above_hull_meV_per_atom": 26, "magnetic_order": "antiferromagnetic"}, "notes_on_the_results": {"notes": ["Part of Pa 6d lies far down, among the s bands, which pull its lower mark down to −13.3 eV, and can pull its centre too, which comes out at −5.40 eV, so neither is given as a value.", "Part of Pu 6d lies far down, among the s bands, which pull its lower mark down to −13.3 eV, and can pull its centre too, which comes out at −5.53 eV, so neither is given as a value.", "The highest energy at which Rb 4p holds most of the states is −11.69 eV, and the next band begins 6.45 eV above that."]}, "run_times": {"this_property": ["Our DFT code, r²SCAN+rVV10 single point with density of states (22 atoms, 60 k-points, 320-point k-mesh for the density of states, spin-polarised): 3.8 min on 16 vCPUs (Intel Xeon)."]}}